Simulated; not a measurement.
{"formula": "NpSn3", "space_group": "Pm-3m", "property": "electric field gradients and quadrupole couplings", "method": {"name": "r²SCAN", "program": "dft", "known_error": "In our tests on 74 crystals, none a known magnet or with a U, 83 quadrupole couplings lay typically 10% from the measured ones, but small ones can be far off, and in four salts with nearly degenerate d orbitals Fe's Mössbauer splittings were mostly 1.6 to 3 times too large."}, "notes": ["The gradients are for atoms at rest. Vzz is the tensor's principal value of largest size.", "Spin–orbit coupling is left out, which can move the gradients at and beside Np and Sn. In our tests it moved some heavy elements' by next to nothing, and Bi's in Bi₂Se₃ by over half.", "The gradients are those of the magnetic state, whose order, uneven filling of the orbitals or slight distortion can give a site a gradient or an asymmetry that the structure's symmetry forbids. Where it makes a site's atoms differ, the largest is given.", "The remaining notes are on the crystal's structure and ground state.", "r²SCAN puts grey tin, the reference for Sn, about 0.1 eV per atom too far below white tin, the metal (against the real difference in Mehl et al., arXiv:2010.07168). So a metal's formation energy can be about 0.1 eV too high for each Sn atom, as our fit to measured intermetallics also finds, with a wide scatter. That changes its energy above the hull only where elemental Sn is a competing phase.", "A partly filled 5f shell has several states in r²SCAN, and a calculation can end in one that is up to 0.1 eV per atom above the lowest, with another gap and another ranking of the magnetic orders. In our tests, r²SCAN's volumes for metals with moments on uranium, plutonium or americium ran from 6% too small to 15% too large.", "The ground state's moments on neptunium are the spins alone, without the orbital moments that spin–orbit coupling brings. The real moments on neptunium, and their order, may be quite different, and in many such metals they vanish.", "DFT can miss strong correlation in the 5f bands of neptunium, so the real states at the Fermi level may be quite different.", "r²SCAN can give a metal moments that are too large, or that the real one lacks, and can choose the wrong order."], "caution": "The crystal's structure or ground state is in some doubt; see the notes after the results.", "values": {"sites": {"Np": {"Vzz_1e21_V_per_m2": null}, "Sn": {"Vzz_1e21_V_per_m2": 17.8, "asymmetry": 0.15, "Vzz_axis": "along ⟨100⟩"}}}, "structure": {"cell": {"a": 4.682}, "sites": [["Np", "1a", 0, 0, 0], ["Sn", "3c", 0, 0.5, 0.5]], "relaxed_in": "r²SCAN", "starting_structure": "a measured one from the Crystallography Open Database"}, "ground_state": {"method": "r²SCAN", "program": "dft", "energy_above_hull_meV_per_atom": 1, "magnetic_order": "antiferromagnetic"}, "notes_on_the_results": {"notes": ["In 10²¹ V/m², Vzz comes out as +0.15 (asymmetry 0.00) at Np. That isn't given as a value, since the f shell may be partly filled, and this calculation can't be relied on for which of its orbitals are filled.", "Among the atoms of Sn, Vzz lies along 3 different directions.", "By Löwdin's projections, Sn's p orbital along the axis of Vzz holds 0.71 electrons, and the two across it 0.88 each on average. These counts move charge from anions to cations, so they compare only between sites with like neighbours, and to about 0.03 electron. In our tests an imbalance of under 0.2 electron followed the gradient poorly.", "The remaining notes are on the crystal's structure and ground state.", "In its magnetic order, a distortion strains the crystal by up to 0.7%, which is averaged out in the structure that is given."]}, "run_times": {"this_property": ["r²SCAN single point with electric field gradients, 2 runs (8 atoms, spin-polarised): 22 s (968 k-points) and 34 s (1,960 k-points) on 16 vCPUs (AMD EPYC).", "r²SCAN single point (8 atoms, 432 k-points, spin-polarised): 49 s on 4 vCPUs (AMD EPYC).", "Together these used 18 vCPU-minutes."]}}